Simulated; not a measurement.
{"formula": "Zr3Co2Sn3", "space_group": "Cmcm", "property": "magnetic ground state among collinear orders", "method": {"name": "r²SCAN", "program": "dft", "known_error": "On metals of V to Ni other than oxides and halides in our tests, it told rightly whether a magnet has a net moment or is an antiferromagnet in 82 of 96, made strong magnets' net moments 14% too large on average, and gave moments to 13 of 22 that have no magnetic order. Its competing phases and elements may have used any of our builds. Put on one zero, their energies agreed within 0.13 meV per atom in nine of ten, but about one magnetic run in fifty ended in another state."}, "notes": ["The moments are spins alone, and a site's is that within a sphere whose radius is about 0.4 of its atom's shortest bond.", "A label such as Zr2 counts that element's sites, in the structure's order.", "The values with spin–orbit coupling rest on a further run, with no atom moved and the spins started along c. All the others leave it out.", "r²SCAN puts the magnetic metals Cr, Fe and Co too low in energy beside many of their compounds, so one that has been made can seem unstable, most of all where that element is among its competing phases.", "Plain r²SCAN's moments in the antiferromagnetic metals that we tested were about right where the measured ones are large, but 1 to 2 μB too high where those are about 2 μB or less. Plain r²SCAN also gives moments, small or large, to many metals that have no magnetic order."], "caution": "Some of these results are doubtful; see the notes after them.", "values": {"magnetic_order": "antiferromagnetic", "kind_of_order_is_decided_in_this_method": true, "net_moment_μB_per_formula_unit": 0.0, "site_moments_μB": {"Zr2": [0.09, -0.09], "Co": [1.26, -1.26]}, "with_spin_orbit": {"sizes_of_spin_moments_μB": {"Co": 1.26}}, "without_it_on_the_same_k_points": {"sizes_of_spin_moments_μB": {"Co": 1.26}}, "list_of_orders": [{"order": "the ground state's order (spins opposed in all of the Co–Co pairs at 3.80 Å, all at 4.01 Å and none at 5.29 Å)", "energy_meV_per_magnetic_atom": -53}, {"order": "spins opposed in all of the Co–Co pairs at 3.80 Å, half at 4.01 Å and none at 5.29 Å", "energy_meV_per_magnetic_atom": -44}, {"order": "spins opposed in all of the Co–Co pairs at 3.80 Å, half at 4.01 Å and all at 5.29 Å", "energy_meV_per_magnetic_atom": -43}, {"order": "spins opposed in none of the Co–Co pairs at 3.80 Å, half at 4.01 Å and all at 5.29 Å", "energy_meV_per_magnetic_atom": -37}, {"order": "parallel spins (0.7 μB on Co)", "energy_meV_per_magnetic_atom": 0}]}, "structure": {"cell": {"a": 4.233, "b": 10.313, "c": 14.167}, "sites": [["Zr", "4c", 0, 0.1568, 0.25], ["Zr", "8f", 0, 0.4339, 0.1115], ["Co", "8f", 0, 0.3004, 0.6176], ["Sn", "4c", 0, 0.8684, 0.25], ["Sn", "8f", 0, 0.1368, 0.0353]], "relaxed_in": "r²SCAN", "starting_structure": "a guess, made by putting other elements into another crystal's structure, and relaxing or resizing it with learned potentials"}, "ground_state": {"method": "r²SCAN", "program": "dft", "energy_above_hull_meV_per_atom": 94}, "notes_on_the_results": {"notes": ["By their coarse meshes of k-points, the list's energies can be several meV off.", "Spins are opposed in all of the Co–Co pairs at 3.75 Å and in all at 4.08 Å. The spins form (101) layers 1.1 Å apart, two up and two down.", "This is the lowest state found from 15 collinear starts. The list's distances and energies, per Co, are from rougher runs with fewer k-points, on the structure relaxed from parallel spins. With the two compared states relaxed and with the full k-points, this state lies 60 meV per Co below parallel spins. The list leaves out further states, from −33 up."]}}